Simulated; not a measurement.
{"fragment": "Mo(C6H6)2", "formula": "MoC12H12", "covered_by": "H*, 8 in the cell, or 4.8 a nm²", "abbreviations": {"C6H6": "benzene, C6H6"}, "face": "tetragonal MoSi₂(112)", "about": "Part of a network of reactions for the thermal atomic layer deposition of MoSi2 on itself. The slab was cut from the crystal at rev-vdW-DF2's lattice (a = 3.215, c = 7.867 Å), and is 8.3 Å thick, with its lowest 57% of atoms held and Si outermost. In rev-vdW-DF2 it had the lowest surface energy of 19 endings of 9 low-index faces that aren't polar, each in its smallest cell, at chemical potentials midway between those of the film's equilibria with its two neighbouring solids. In rev-vdW-DF2's tests of this slab with Cl, CO and an adatom, a finer k-mesh than the energies' moved an energy of adsorption by up to 0.02 eV (1.8%), a wider cell (where the site was the same) by 0.03 eV (2.3%), and more held layers by 0.09 eV (7.4%), where the percentages are of those energies' mean size. Its outer atoms shift off their symmetric places, in patterns that lie within 0.02 eV a cell of one another. The film is taken to be this form of the crystal, though it may grow in another, or be amorphous.", "method": "Plane-wave PAW DFT in our DFT code. rev-vdW-DF2 made the structures and vibrations, from starts that learned potentials proposed, and r²SCAN+rVV10, optB88-vdW and RPBE are single points on those structures. optB88-vdW is close kin to rev-vdW-DF2, so their agreement shows little. RPBE has no dispersion, so it binds large fragments too weakly, to the slab and to each other. A star marks what is adsorbed. Energies are electronic, with no zero-point energy unless they say so. PET-MAD ran with D3 dispersion. The slab is Mo32Si80, with its lowest 64 atoms held, in a cell of 1.65 nm² by 27.5 Å, with a dipole correction. Its k-mesh is 2×2 shifted for structures and 2×2 shifted for energies, which are extrapolated from a Gaussian smearing of 0.2 eV. Each energy had a search for lower electronic states. rev-vdW-DF2's also tested for a magnet, and the other methods have spin only where it found one. In a bond or a structure the slab's atoms are marked (s) and the layer's (l), and z is from the slab's highest atom under the layer alone. Atoms count as bonded within 1.22 times the sum of their covalent radii plus 0.1 Å, and hollows of different stacking aren't told apart. Wavenumbers are with the slab held still, so by the reduced mass the stretch of a bond to one of its atoms is too low, by up to about half where that atom is much the lighter. The layer is held still too, so the stretch of a heavy atom's bond to one of its light atoms can be several times too low. The layer's copies are spectators, and whatever the equation names is added to them. Every structure has that same count, which stay whole on the slab but are arranged anew, and its energy is taken against the layer alone, as its own search arranged it, which needn't be the lowest way. What is added can squeeze the spectators into the rest of a small cell, which can cost more than on a wide face at this coverage. Only a metal atom that is added, bare or in a complex, may bond to spectators, and not if one of its ligands is their like. Any other bond to one counts as another species, and so as another step. Whether such a layer would form, or last at a process's temperature, isn't tested here.", "the_layer_alone_in_rev-vdW-DF2": {"copies_by_their_bonds": {"H to 1 Si": 7, "H to 1 Mo and 1 Si": 1}}, "known_errors": ["Against 9 binding energies of H, O and small molecules on Ru, Rh and Ir, derived from measurements, the mean absolute error was 0.33 eV (29% of the mean size) in rev-vdW-DF2, 0.49 (43%) in r²SCAN+rVV10, 0.33 (29%) in optB88-vdW and 0.29 (25%) in RPBE. In rev-vdW-DF2, all of them were too strong. RPBE's error is mostly that of NH₃ and two alkanes, which it binds too weakly or not at all. In rev-vdW-DF2, 7 differences between them of over 0.2 eV (0.61 on average) were 25% off, and 100% had the right sign. So rev-vdW-DF2 missed our pass mark (0.2 eV and 25%, with differences under 50% off and 85% right in sign). Trends between faces are barely tested. No measured case had a halogen, a precursor or a large ligand, or was on Mo or a compound.", "In all 26 whole reactions that were checked against tabulated enthalpies (of metal halides, carbonyls and RuO₄), all four methods put the way from the gaseous precursor to the film too far uphill, by a mean 1.6 to 1.9 eV a molecule (47% to 57% of the mean size). Their spread doesn't show this error, and how it's shared among the steps is unknown.", "That check is of clean faces. Among spectators only two values were checked, water's binding among O on Ru and CO's barrier to burning among O on Rh (with 0.44 of a layer, against the measured 0.5), and the mean absolute error was 0.18 eV (20% of the mean size) in rev-vdW-DF2, 0.33 (37%) in r²SCAN+rVV10, 0.18 (21%) in optB88-vdW and 0.27 (30%) in RPBE. These are too few for a pass.", "A lower arrangement may exist. A fragment that is no step's reactant has seldom had such a start.", "Of 161 random states and tops on covered faces, a search twice as long from another seed found one lower by over 0.1 eV for 29 (18%), by 1.12 eV at most, and only a higher one for 25. It found one for 1 of the 2 that had none.", "In 14 random cases with no spin in the narrower cells, VASP's r²SCAN+rVV10 gave the saddles' heights over their two ends within 0.008 eV of this program's on average (1.0% of their mean size), and 0.04 eV at worst."], "search": "The learned potential PET-MAD relaxed 56 starts, and then 32 changes to the lowest. The starts brought the free molecule down onto the layer or into a hole in it, or took its poses from the clean face, so a lower form may lie behind a barrier. One more had DFT's state on the clean face, held while the spectators settled. Another learned potential relaxed the lowest again. DFT relaxed 6 of the proposed structures.", "reaction": "Mo(C6H6)2(g) → Mo(C6H6)2*", "its_energy_eV": {"covered": {"rev-vdW-DF2": -1.11, "r²SCAN+rVV10": -1.22, "optB88-vdW": -1.25, "RPBE": -0.08, "range": "1.17 eV, 128% of their mean size (0.14 eV without RPBE)", "signs": "agree"}, "clean": {"rev-vdW-DF2": -1.04, "r²SCAN+rVV10": -1.11, "optB88-vdW": -1.15, "RPBE": 0.18}}, "rise_from_the_clean_face_eV": {"rev-vdW-DF2": -0.07, "r²SCAN+rVV10": -0.1, "optB88-vdW": -0.1, "RPBE": -0.26, "range": "0.19 eV, 143% of their mean size (0.03 eV without RPBE)", "signs": "agree"}, "in_rev-vdW-DF2": {"bonded": "no bond to the slab", "bonded_on_the_clean_face": "no bond to the slab", "bonds_to_the_slab_Å": "none, and the nearest contact is 2.64 Å", "own_bonds_Å": {"Mo1–C2": 2.3, "Mo1–C4": 2.29, "C2–C4": 1.42, "Mo1–C6": 2.27, "C4–C6": 1.42, "Mo1–C8": 2.27, "C6–C8": 1.42, "Mo1–C10": 2.28, "C8–C10": 1.42, "Mo1–C12": 2.3, "C2–C12": 1.42, "C10–C12": 1.42, "Mo1–C14": 2.29, "Mo1–C16": 2.31, "C14–C16": 1.42, "Mo1–C18": 2.3, "C16–C18": 1.42, "Mo1–C20": 2.29, "C18–C20": 1.42, "Mo1–C22": 2.27, "C20–C22": 1.42, "Mo1–C24": 2.27, "C14–C24": 1.42, "C22–C24": 1.42}, "bader_charge_e": 0.37, "bader_charges_e": {"Mo1": 1.09, "C2": -0.11, "C4": -0.11, "C6": -0.12, "C8": -0.12, "C10": -0.11, "C12": -0.11, "C14": -0.11, "C16": -0.11, "C18": -0.12, "C20": -0.11, "C22": -0.11, "C24": -0.12}, "work_function_eV": {"the_layer_alone": 4.91, "with_it": 3.63}, "moment_of_the_cell_μB": 0.42, "wavenumbers_cm-1": "26 38 46 48 53 70 80 120 128 281 339 341 356 372 376 411 412 452 455 588 589 611 613 617 631 771 773 830 833 848 851 857 861 896 900 917 922 962 964 988 990 992 993 995 998 1107 1112 1120 1121 1126 1128 1305 1306 1365 1385 1411 1413 1414 1415 1447 1449 1490 1492 3035 3053 3066 3070 3080 3081 3087 3087 3092 3094 3096 3096", "to_the_nearest_spectators_Å": ["H21–H(l) 2.39", "H17–H(l) 2.73", "C12–H(l) 3.09"], "structure_Å": "Mo1 0.00 0.00 3.97; C2 1.59 1.17 2.79; H3 1.93 1.01 1.76; C4 2.23 0.49 3.86; H5 3.05 -0.19 3.65; C6 1.78 0.70 5.19; H7 2.26 0.17 6.02; C8 0.69 1.58 5.45; H9 0.33 1.72 6.47; C10 0.04 2.25 4.37; H11 -0.81 2.90 4.56; C12 0.50 2.04 3.04; H13 0.01 2.55 2.20; C14 -2.20 -0.53 4.29; H15 -3.02 0.15 4.56; C16 -1.90 -0.78 2.93; H17 -2.48 -0.30 2.14; C18 -0.82 -1.63 2.58; H19 -0.57 -1.80 1.53; C20 -0.05 -2.26 3.59; H21 0.79 -2.90 3.32; C22 -0.35 -2.02 4.96; H23 0.25 -2.48 5.74; C24 -1.43 -1.15 5.31; H25 -1.64 -0.95 6.36; H(l) 2.17 -2.25 1.49; H(l) -4.31 -2.23 1.51; H(l) 2.14 4.15 1.49"}, "run_times": ["a search for a fragment's layers with the learned potential PET-MAD (151 atoms): 2,622 s on 16 vCPUs (AMD EPYC).", "anneals by molecular dynamics, and relaxations with a learned potential, and not DFT (120 atoms): 87 s on one shared H100.", "relaxations with a learned potential, and not DFT, 2 runs (120 to 145 atoms): 2 to 4 s each on one shared H100.", "rev-vdW-DF2 relaxation of a slab in our DFT code, 10 runs (120 to 145 atoms): 91 to 1,635 s each on 16 vCPUs (AMD EPYC, Intel Xeon).", "rev-vdW-DF2 single point on a slab in our DFT code, with a search for lower electronic states, 4 runs (120 to 145 atoms): 25 to 680 s each on 16 vCPUs (AMD EPYC, Intel Xeon).", "a search for a fragment's poses with the learned potential PET-MAD (137 atoms): 1,403 s on 16 vCPUs (AMD EPYC).", "a search for a fragment's poses among spectators with the learned potential PET-MAD (145 atoms): 414 s on 16 vCPUs (AMD EPYC).", "a search for spectators' places around a held fragment with the learned potential PET-MAD (145 atoms): 207 s on 16 vCPUs (AMD EPYC).", "r²SCAN+rVV10 single point on a slab in our DFT code, with a search for lower electronic states, 2 runs (120 to 145 atoms): 76 to 482 s each on 16 vCPUs (AMD EPYC, Intel Xeon).", "optB88-vdW single point on a slab in our DFT code, with a search for lower electronic states, 2 runs (120 to 145 atoms): 56 to 454 s each on 16 vCPUs (Intel Xeon).", "RPBE single point on a slab in our DFT code, with a search for lower electronic states, 2 runs (120 to 145 atoms): 77 to 164 s each on 16 vCPUs (AMD EPYC, Intel Xeon).", "rev-vdW-DF2 force constants of an adsorbate by finite differences in our DFT code, 5 runs (145 atoms): 967 to 2,736 s each on 16 vCPUs (AMD EPYC, Intel Xeon)."]}